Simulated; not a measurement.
{"formula": "RbIn2AcI6", "space_group": "R3", "property": "electric field gradients and quadrupole couplings", "method": {"name": "r²SCAN+rVV10", "program": "dft", "known_error": "In our tests on 74 crystals, 83 quadrupole couplings of various elements lay typically 10% from the measured ones, and within 25% four times in five, though small ones can be far off."}, "notes": ["The gradients are for atoms at rest. Vzz is the tensor's principal value of largest size. A coupling is the size of eQVzz/h, for the isotope's tabulated quadrupole moment Q (Stone, IAEA, INDC(NDS)-0833, 2021). A site's number counts its element's sites in the structure's order.", "Spin–orbit coupling is left out, which can move the gradients at and beside In and I. In our tests it moved some heavy elements' by next to nothing, and Bi's in Bi₂Se₃ by over half.", "We haven't compared a gradient at Ac with measurement, so the known error doesn't cover it.", "The remaining notes are on the crystal's structure and ground state.", "The gap of a halide in r²SCAN+rVV10 is typically 25 to 35% too narrow, by our tests.", "With spin–orbit coupling a gap in r²SCAN+rVV10 is usually too narrow, so it needn't be nearer the real one than the gap without."], "caution": "Some of these results are doubtful; see the notes after them.", "values": {"sites": {"Rb": {"Vzz_1e21_V_per_m2": 2.09, "asymmetry": 0.0, "isotope": "87Rb", "quadrupole_coupling_size_MHz": 6.75, "highest_NQR_line_MHz": 3.38}, "In1": {"Vzz_1e21_V_per_m2": 0.22, "asymmetry": 0.0, "isotope": "115In", "quadrupole_coupling_size_MHz": 4.05, "highest_NQR_line_MHz": 0.675}, "In2": {"Vzz_1e21_V_per_m2": -0.075, "asymmetry": 0.0, "isotope": "115In", "quadrupole_coupling_size_MHz": 1.4, "highest_NQR_line_MHz": 0.233}, "Ac": {"Vzz_1e21_V_per_m2": -0.31, "asymmetry": 0.0}, "I1": {"Vzz_1e21_V_per_m2": -8.47, "asymmetry": 0.44, "Vzz_axis": "at 86° to its shortest bond (to Ac)", "isotope": "127I", "quadrupole_coupling_size_MHz": 141, "highest_NQR_line_MHz": 40.9}, "I2": {"Vzz_1e21_V_per_m2": -9.79, "asymmetry": 0.93, "Vzz_axis": "at 86° to its shortest bond (to Ac)", "isotope": "127I", "quadrupole_coupling_size_MHz": 163, "highest_NQR_line_MHz": 43.5}}}, "structure": {"cell": {"a": 8.803, "c": 21.894}, "sites": [["Rb", "3a", 0, 0, 0], ["In", "3a", 0, 0, 0.2083], ["In", "3a", 0, 0, 0.7256], ["Ac", "3a", 0, 0, 0.5217], ["I", "9b", 0.0399, 0.3298, 0.1124], ["I", "9b", 0.0692, 0.7034, 0.2859]], "relaxed_in": "r²SCAN+rVV10", "starting_structure": "a calculated one from the Alexandria database"}, "ground_state": {"method": "r²SCAN+rVV10", "program": "dft", "energy_above_hull_meV_per_atom": 96, "magnetic_order": "none"}, "notes_on_the_results": {"notes": ["By Löwdin's projections, I1's p orbital along the axis of Vzz holds 1.84 electrons, and the two across it 1.75 each on average; I2's p orbital along the axis of Vzz holds 1.85 electrons, and the two across it 1.74 each on average. These counts move charge from anions to cations, so they compare only between sites with like neighbours, and to about 0.03 electron. In our tests an imbalance of under 0.2 electron followed the gradient poorly.", "Where the asymmetry is near 1, Vzz's sign and axis say little.", "The remaining notes are on the crystal's structure and ground state.", "The crystal's relaxation moved far from the starting structure."]}, "run_times": {"this_property": ["r²SCAN+rVV10 single point with electric field gradients (10 atoms, 98 k-points): 64 s on 4 vCPUs (Intel Xeon).", "r²SCAN+rVV10 single point (10 atoms, 98 k-points): 56 s on 4 vCPUs (AMD EPYC).", "Together these used 8.0 vCPU-minutes."]}}